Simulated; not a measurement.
{"formula": "Co2Ni3Pd", "space_group": "R-3m", "property": "plasma frequency and Fermi velocity", "method": {"name": "r²SCAN", "program": "The DFT code and BoltzTraP2 26.3.1", "known_error": "In our tests on 28 metals, its plasma frequencies missed the measured ones by 13% in the median and were mostly too high, most of all in the magnets Fe and FeSn, at 1.7 and 2.6 times the measured."}, "notes": ["BoltzTraP2 interpolated the bands from 11049 irreducible k-points. The sums over the Fermi surface are at 300 K, without spin–orbit coupling. The plasma frequency is Drude's, unscreened. All electrons are taken to have one mean free path λ, which isn't calculated. Correlations that make electrons heavier are left out.", "These are the figures of the magnetic order that is given, and can change much with that order.", "The remaining notes are on the crystal's structure and ground state.", "r²SCAN puts the magnetic metals Cr, Fe and Co too low in energy beside many of their compounds, so one that has been made can seem unstable, most of all where that element is among its competing phases.", "r²SCAN can give a metal moments that are too large, or that the real one lacks, and can choose the wrong order."], "structure": {"cell": {"a": 5.038, "c": 18.751}, "sites": [["Co", "3a", 0, 0, 0], ["Co", "9e", 0.5, 0, 0], ["Ni", "18h", 0.1642, 0.8358, 0.5591], ["Pd", "6c", 0, 0, 0.2199]], "relaxed_in": "r²SCAN", "starting_structure": "a calculated one from the Alexandria database"}, "values": {"plasma_frequency_eV": 6.24, "rms_fermi_velocity_1e5_m_per_s": 4.3, "resistivity_times_mean_free_path_1e-16_ohm_m2": 7.1, "lowest_plasma_frequency_eV": 5.11, "highest_plasma_frequency_eV": 6.74, "resistivity_times_mean_free_path_along_best_axis_1e-16_ohm_m2": 5.63, "resistivity_times_mean_free_path_along_worst_axis_1e-16_ohm_m2": 15.0, "spin_polarisation_of_current_percent": 45}, "ground_state": {"method": "r²SCAN", "program": "dft", "energy_above_hull_meV_per_atom": 63, "magnetic_order": "ferromagnetic"}, "notes_on_the_results": {"notes": ["The plasma frequency is 6.74 eV in the ab plane and 5.11 along c, with a root mean square of 6.24.", "The resistivity times λ is 5.63 × 10⁻¹⁶ Ω m² in the ab plane and 15.0 along c, with a harmonic mean of 7.10.", "The mean plasma frequency is 5.31 eV for the majority spin and 3.28 eV for the minority spin, which add in squares. In these sums the two spins have 0.13 and 0.79 states per eV and atom, with root-mean-square velocities of 9.60 and 2.44 × 10⁵ m/s. With one relaxation time, the current's spin polarisation is 45%, in favour of the majority spin."]}, "run_times": {"this_property": ["r²SCAN single point with band energies, 59 runs (12 atoms, 800 k-points, spin-polarised): from 18 s (bands at 294 k-points) to 2.1 min (bands at 325 k-points) on 16 vCPUs, summing to 62 min.", "BoltzTraP2, band interpolation and Boltzmann transport, 4 runs (12 atoms): from 22 s (21 bands, 72 irreducible k-points) to 45 s (22 bands, 1,175 irreducible k-points) on 4 vCPUs (AMD EPYC), summing to 2.2 min.", "BoltzTraP2, band interpolation and Boltzmann transport, 2 runs (12 atoms, 22 bands): 1.8 min (3,598 irreducible k-points) and 9.1 min (11,049 irreducible k-points) on 32 vCPUs.", "Together these used 23 vCPU-hours."]}}